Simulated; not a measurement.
{"formula": "Ba4CuSb3O12", "space_group": "Im-3m", "property": "plasma frequency and Fermi velocity", "method": {"name": "r²SCAN", "program": "The DFT code and BoltzTraP2 26.3.1", "known_error": "In our tests on 28 metals, its plasma frequencies missed the measured ones by 13% in the median and were mostly too high, most of all in the magnets Fe and FeSn, at 1.7 and 2.6 times the measured."}, "notes": ["BoltzTraP2 interpolated the bands from 195 irreducible k-points. The sums over the Fermi surface are at 300 K, without spin–orbit coupling. The plasma frequency is Drude's, unscreened. All electrons are taken to have one mean free path λ, which isn't calculated. Correlations that make electrons heavier are left out.", "These are the figures of the magnetic order that is given, and can change much with that order.", "The remaining notes are on the crystal's structure and ground state.", "r²SCAN binds monovalent Cu in oxides too weakly against divalent Cu and the metal, by about 0.1 eV for each Cu atom in our test against measurement. So it makes Cu₂O unstable against CuO and Cu, though the real one is stable.", "Without a U, r²SCAN can turn an insulating oxide or halide with moments into a metal.", "r²SCAN can give a metal moments that are too large, or that the real one lacks, and can choose the wrong order."], "caution": "Some of these results are doubtful; see the notes after them.", "structure": {"cell": {"a": 8.258}, "sites": [["Ba", "8c", 0.25, 0.25, 0.25], ["Cu", "2a", 0, 0, 0], ["Sb", "6b", 0, 0.5, 0.5], ["O", "12d", 0.25, 0, 0.5], ["O", "12e", 0.2659, 0, 0]], "relaxed_in": "r²SCAN", "starting_structure": "a calculated one from the Alexandria database"}, "values": {"plasma_frequency_eV": 1.0, "rms_fermi_velocity_1e5_m_per_s": 2.03, "resistivity_times_mean_free_path_1e-16_ohm_m2": 157, "spin_polarisation_of_current_percent": 36}, "ground_state": {"method": "r²SCAN", "program": "dft", "energy_above_hull_meV_per_atom": 2, "magnetic_order": "ferromagnetic", "kind_of_order_is_decided_in_this_method": false}, "notes_on_the_results": {"notes": ["The mean plasma frequency is 0.83 eV for the majority spin and 0.57 eV for the minority spin, which add in squares. In these sums the two spins have 0.01 and 0.12 states per eV and atom, with root-mean-square velocities of 7.01 and 1.19 × 10⁵ m/s. With one relaxation time, the current's spin polarisation is 36%, in favour of the majority spin.", "In this method it has few carriers, whose number rests on a slight overlap of the bands, so these figures are only rough.", "The remaining notes are on the crystal's structure and ground state.", "The magnetic order is undecided, since no order with opposed spins was tried.", "Spin–orbit coupling takes the ground state's density of states at the Fermi level from 0.11 to 0.05 per eV per atom."]}, "run_times": {"this_property": ["r²SCAN single point with band energies, 7 runs (20 atoms, 7×7×7 k-mesh, spin-polarised): from 18 s (bands at 20 k-points) to 57 s (bands at 320 k-points) on 16 vCPUs (AMD EPYC), summing to 4.6 min.", "BoltzTraP2, band interpolation and Boltzmann transport, 4 runs (20 atoms, 6 bands): from 5 s (84 irreducible k-points) to 6 s (195 irreducible k-points) on 4 vCPUs (Intel Xeon), summing to 23 s.", "Together these used 75 vCPU-minutes."]}}